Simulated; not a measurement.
{"formula": "Ba3LaIr2O9", "space_group": "P6_3/mmc", "property": "band gap", "method": {"name": "HSE06, without phonons or spin–orbit coupling", "program": "The DFT code, with its own PAW data", "known_error": "We have no test on such magnets, and in our tests on 44 magnetic insulators of 3d metals HSE06 missed the measured gap by 0.7 eV on average."}, "notes": ["In our tests on eight semiconductors of Ru or Ir, HSE06's gaps were 0.3 eV wider than measured on average, and r²SCAN's were the nearer in six.", "HSE06 with spin–orbit coupling isn't set up here for magnets.", "Spin–orbit coupling, which is left out, may change this gap.", "An atomic sphere holds only a third to three quarters of a 4d or 5d ion's spin.", "The remaining notes are on the crystal's structure and ground state.", "Without a U, r²SCAN can turn an insulating oxide or halide with moments into a metal.", "r²SCAN can give a metal moments that are too large, or that the real one lacks, and can choose the wrong order."], "caution": "Some of these results are doubtful; see the notes after them.", "values": {"band_gap_eV": 0.68, "gap_type": null, "least_direct_gap_eV": null, "band_gap_with_spin_orbit_eV": null, "sizes_of_the_largest_moments_within_atomic_spheres_μB": {"Ir": 0.59}}, "structure": {"cell": {"a": 5.953, "c": 15.066}, "sites": [["Ba", "2b", 0, 0, 0.25], ["Ba", "4f", "1/3", "2/3", 0.1046], ["La", "2a", 0, 0, 0], ["Ir", "4f", "1/3", "2/3", 0.668], ["O", "6h", 0.5078, 0.0156, 0.25], ["O", "12k", 0.1791, 0.3582, 0.5942]], "relaxed_in": "r²SCAN", "starting_structure": "a calculated one from the Materials Project"}, "ground_state": {"method": "r²SCAN", "program": "dft", "energy_above_hull_meV_per_atom": 0, "band_gap_eV": 0.0, "band_gap_with_spin_orbit_eV": 0.0, "magnetic_order": "ferromagnetic", "kind_of_order_is_decided_in_this_method": false}, "notes_on_the_results": {"notes": ["By itself the majority spin has a gap of 1.28 eV, and the minority spin one of 0.68.", "The band edges were sought over the whole zone, but the least direct gap wasn't.", "HSE06's state is the lowest that the DFT code found in a search among other orbitals, spin states and valences, in the ground state's cell and magnetic order.", "It lies 11 meV per atom below the state that HSE06 reaches without a search, which has no gap.", "Atoms of Ir whose moments are alike in size in r²SCAN, at about 0.18 μB, have from 0.08 to 0.59 μB in it.", "Its electrons have less symmetry than the structure, which wasn't relaxed in that state.", "A distortion would probably widen the gap.", "The search can miss a lower state, and doesn't try orders of the charges or orbitals that need a larger cell.", "The gap is from a k-mesh of 50 points, and changes by under 1% on one of 147.", "HSE06 can hold up moments and open a false gap in a compound of a 4d or 5d metal that is really a metal, as many ruthenates and molybdates are.", "The structure was relaxed as a metal's, since r²SCAN leaves it no gap.", "The remaining notes are on the crystal's structure and ground state.", "The magnetic order is undecided, since the lowest states are too close to rank with confidence."]}, "run_times": {"this_property": ["HSE06 single point (30 atoms, 50 k-points, spin-polarised): 1.8 min on 16 vCPUs (Intel Xeon).", "HSE06 search for a lower state of the electrons (30 atoms, 50 k-points, spin-polarised): 2.6 h on 16 vCPUs (Intel Xeon).", "HSE06 single point with a search for the band edges (30 atoms, 50 k-points, spin-polarised): 3.4 min on 16 vCPUs (Intel Xeon).", "HSE06 single point with a search for the band edges, on a denser k-mesh (30 atoms, 147 k-points, spin-polarised): 17 min on 16 vCPUs (Intel Xeon).", "Together these used 48 vCPU-hours."]}}